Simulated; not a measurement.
{"formula": "AgInS2", "space_group": "Pna2_1", "property": "piezoelectric response", "method": {"name": "r²SCAN, from the Berry phases and stresses of strained cells, the Born charges and the vibrations at Γ, at 0 K", "program": "dft", "known_error": "In our tests of r²SCAN on three crystals like wurtzite, d₃₃ was 2 to 20% from the measured one, and a soft crystal's coefficients, or those whose electrons' and atoms' parts largely cancel, can be much further off."}, "notes": ["The coefficients are the independent ones of one domain, in Voigt's notation, with x along a and y in the plane of a and b. e is for a held strain, and d for a free crystal.", "The remaining notes are on the crystal's structure and ground state.", "r²SCAN puts Cu's and Ag's filled d levels too high, so such a compound's gap is typically 0.6 to 1.1 eV too narrow, and can close."], "structure": {"cell": {"a": 7.049, "b": 8.299, "c": 6.743}, "sites": [["Ag", "4a", 0.0883, 0.1239, 0], ["In", "4a", 0.077, 0.6258, -0.0043], ["S", "4a", 0.0718, 0.6217, 0.3641], ["S", "4a", 0.0892, 0.1286, 0.3787]], "relaxed_in": "r²SCAN", "starting_structure": "a measured one from the Crystallography Open Database"}, "values": {"largest_longitudinal_e_C_per_m2": 0.43, "largest_longitudinal_d_pC_per_N": 9.9, "largest_shear_d_pC_per_N": 16.0, "size_of_hydrostatic_d_pC_per_N": 0.9, "largest_longitudinal_g_mV_m_per_N": 107, "largest_thickness_coupling_k2_percent": 2.3, "largest_shear_thickness_coupling_k2_percent": 5.2, "largest_clamped_film_e31f_C_per_m2": 0.45, "largest_harvesting_figure_GPa": 2.4, "e_C_per_m2": {"e15": -0.19, "e24": -0.19, "e31": -0.25, "e32": -0.24, "e33": 0.43}, "d_pC_per_N": {"d15": -16.0, "d24": -13.6, "d31": -5.4, "d32": -5.4, "d33": 9.9}, "elastic_constants_GPa": {"C11": 77.2, "C12": 49.8, "C13": 44.4, "C22": 77.0, "C23": 45.1, "C33": 92.7, "C44": 13.9, "C55": 12.2, "C66": 14.1}}, "ground_state": {"method": "r²SCAN", "program": "dft", "energy_above_hull_meV_per_atom": 0, "magnetic_order": "none"}, "notes_on_the_results": {"notes": ["The longitudinal e is largest in size along c, at +0.43 C/m². Of that, −0.62 comes from the electrons with the atoms held, and +1.05 from the atoms' shifts.", "A plate's most nearly longitudinal thickness vibration has a coupling k² of up to 2.3%, with the plate's normal along c. Along it, the static permittivity with the cell held is 9.6, and the stiffness against stretching is 93 GPa. A shear thickness vibration's k² is up to 5.2%, with the normal along (x, y, z) = (0.52, 0.00, 0.85).", "In a film that its substrate holds in the plane, the transverse coefficient e₃₁,f, which is the charge on its faces for a stretch in the plane, is up to 0.45 C/m² in size, with the film's normal along c. The harvesting figure e₃₁,f²/ε is up to 2.4 GPa, with the normal along c, where the film's relative permittivity is 9.9.", "In size, the largest longitudinal d is 9.9 pC/N, along c. The largest voltage coefficient g of a plate with electrodes on its faces, which is d over the free crystal's permittivity, both along its normal, is 107 mV m/N, along c. The largest shear coefficient of any cut is 16.0 pC/N in size, with the field along a, and the shear in a plane that contains the field. The hydrostatic coefficient, which is the polarisation that an equal pressure on all sides gives, is 0.9 pC/N in size. For a field along the polar axis, in whichever sense gives the larger result, the least of the three principal strain coefficients is −5.4 pC/N."]}, "run_times": {"this_property": ["r²SCAN DFPT Γ-point phonons, permittivity and Born charges with their ground state (16 atoms, 72 k-points, 1,200-point k-mesh for the field's response in a reduced basis): 31 min on 16 vCPUs (Intel Xeon).", "r²SCAN single point with Berry-phase polarisation, 7 runs (16 atoms, 294 k-points): 75 s to 3.3 min each on 16 vCPUs, summing to 15 min.", "Together these used 12 vCPU-hours."]}}